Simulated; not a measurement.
{"formula": "GdAgSe2", "space_group": "I4_1md", "property": "surface energy and band edges", "of": {"face": "(1 1 0)", "termination": "GdAgSe2, with GdAgSe2 at 2.02 Å beneath it as cut"}, "method": {"name": "r²SCAN+rVV10 on a slab", "program": "dft"}, "notes": ["The cut breaks 8.2 Ag–Se (2.86 to 2.89 Å) and 8.2 Gd–Se (2.85 Å) bonds per nm², for the two new faces together.", "The remaining notes are on the crystal's structure and ground state.", "r²SCAN+rVV10 can choose the wrong magnetic order, or give one to a crystal that really has none."], "caution": "Some of these results are doubtful; see the notes after them.", "values": {"surface_energy_J_per_m2": null, "ionisation_energy_eV": null, "electron_affinity_eV": null}, "structure": {"cell": {"a": 5.7, "c": 12.107}, "sites": [["Ag", "4a", 0, 0, 0], ["Gd", "4a", 0, 0, 0.4749], ["Se", "4a", 0, 0, 0.2359], ["Se", "4a", 0, 0, 0.712]], "relaxed_in": "r²SCAN+rVV10", "starting_structure": "a calculated one from the Materials Project", "slab": {"atoms": 48, "thickness_A": 24.2, "surface_cell": {"a": 7.27, "b": 7.27, "gamma": 67.3}}}, "ground_state": {"method": "r²SCAN+rVV10", "program": "dft", "energy_above_hull_meV_per_atom": 38, "magnetic_order": "antiferromagnetic"}, "notes_on_the_results": {"notes": ["More than 3.5 Å below the face, neighbouring atoms move 1.1 Å against each other as the slab relaxes, so it may no longer be a piece of this crystal. So its figures are unreliable, and none is given as a value.", "The slab is bare and stoichiometric. A learned potential (PET-OMat, with Tb for Gd) chose its cut and starting positions, from which r²SCAN+rVV10 relaxed it, with its middle held.", "The remaining notes are on the crystal's structure and ground state.", "The crystal lies 38 meV per atom above another structure of this formula, one from Alexandria in space group P-42_1m.", "At its size, the gap in r²SCAN+rVV10 is typically 20 to 40% too narrow, by our tests, and can be under half the real one."], "on_the_method": {"known_error": "None applies, since it gives no value."}}, "run_times": {"this_property": ["The learned potential PET-OMat, first guess at the structure, which DFT may not use (16 atoms): 7 s on 4 vCPUs (AMD EPYC).", "The learned potential PET-OMat, screening and relaxations of candidate slabs, 5 runs (at most 96 atoms): from 29 s (1 face) to 8.3 min (12 faces) on 16 vCPUs (AMD EPYC), summing to 15 min.", "r²SCAN+rVV10 single point, 15 runs (spin-polarised): from 12 s (16 atoms, 96 k-points) to 15 min (96 atoms, 9 k-points, cell with vacuum) on 16 vCPUs, summing to 66 min.", "r²SCAN+rVV10 single point, 2 runs (96 atoms, 25 k-points, spin-polarised, cell with vacuum): 9.6 to 22 min each on 32 vCPUs (Intel Xeon).", "r²SCAN+rVV10 relaxation in a fixed cell, 4 runs (spin-polarised, cell with vacuum): from 4.8 min (48 atoms, 16 k-points, 10 steps) to 18 min (96 atoms, 4 k-points, 9 steps) on 16 vCPUs, summing to 34 min.", "r²SCAN+rVV10 single point with band energies, 4 runs (spin-polarised): from 18 s (16 atoms, 3×3×3 k-mesh, bands at 1 k-point) to 36 min (96 atoms, 9 k-points, bands at 14 k-points, cell with vacuum) on 16 vCPUs (Intel Xeon), summing to 43 min.", "HSE06 single point with band energies (16 atoms, 3×3×3 k-mesh, bands at 2 k-points, spin-polarised): 2.4 min on 16 vCPUs (Intel Xeon).", "PBEsol+U single point (16 atoms, 8 k-points, spin-polarised): 11 s on 4 vCPUs (AMD EPYC).", "HSE06 single point (16 atoms, 3×3×3 k-mesh, spin-polarised): 6.1 min on 16 vCPUs (AMD EPYC).", "HSE06 single point (64 atoms, 4 k-points, spin-polarised, cell with vacuum): 7.3 min on 16 vCPUs (AMD EPYC).", "Together these used 63 vCPU-hours.", "These runs were for 5 cuts of its faces together."]}}